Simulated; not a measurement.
{"formula": "WS2", "space_group": "P6_3/mmc", "property": "phonon spectrum", "method": {"name": "harmonic phonons by finite displacements in r²SCAN+rVV10", "program": "The DFT code for the forces and phonopy 4.13 for the interpolation, with our own scripts for the force constants and sums", "known_error": "In our tests of r²SCAN on insulators without moments, the highest optical frequency at Γ, without any longitudinal shift, was typically 1.3% from the measured one (91 crystals) and the entropy at 298 K 1.2% (62), with nine in ten within about 6 and 4%, but one soft polar mode was 30% too low."}, "notes": ["The force constants are from frozen waves at 8 distinct wavevectors, on a superlattice that is at least 10 Å across.", "The LO–TO splitting is from Born charges and ε∞ found by perturbation theory with r²SCAN.", "The sums over the modes are given whether or not the crystal survives to each temperature, and leave out anharmonicity and thermal expansion.", "An instability between the calculated wavevectors could be missed, as could a weak one to a uniform strain.", "The Debye temperature is that of a Debye spectrum with the same mean frequency, and can lie far from the usual one, which rests on the sound waves.", "The dispersion's lines are in the reciprocal axes of the conventional cell, and run from Γ up to the wave that doubles the primitive cell. A point with * is interpolated, which is least sure for the lowest branches, and can make a real mode imaginary. At ζ = 0 the longitudinal modes have their shift for that direction.", "The values leave out spin–orbit coupling.", "The remaining notes are on the crystal's structure and ground state.", "A crystal with this formula and space group has been made, but this one began from another, predicted structure, and needn't have the same arrangement of atoms.", "The gap in r²SCAN+rVV10 is typically 20 to 30% too narrow, by our tests."], "caution": "Some of these results are doubtful; see the notes after them.", "structure": {"cell": {"a": 3.173, "c": 12.623}, "sites": [["W", "2b", 0, 0, 0.25], ["S", "4f", "1/3", "2/3", 0.1263]], "relaxed_in": "r²SCAN+rVV10", "starting_structure": "a calculated one from the Open Quantum Materials Database"}, "values": {"has_imaginary_modes": false, "highest_frequency_cm-1": 444, "optical_frequencies_at_gamma_cm-1": [18, 18, 39, 296, 296, 297, 297, 355, 355, 357, 357, 421, 427, 438, 444], "frequencies_at_zone_boundary_cm-1": {"A": [13, 13, 13, 13, 27, 27, 297, 297, 297, 297, 356, 356, 356, 356, 424, 424, 442, 442], "M": [131, 134, 144, 147, 177, 178, 323, 327, 342, 345, 347, 348, 374, 375, 375, 378, 407, 412], "L": [132, 132, 145, 145, 178, 178, 325, 325, 344, 344, 347, 347, 374, 374, 377, 377, 409, 409]}, "dispersion_cm-1": {"(ζ, 0, 0)": {"ζ = 0": [0, 0, 0, 18, 18, 39, 296, 296, 297, 297, 355, 356, 357, 357, 421, 427, 438, 444], "ζ = 1/8*": [30, 42, 57, 60, 83, 83, 300, 302, 311, 312, 354, 355, 355, 356, 419, 425, 425, 431], "ζ = 1/4*": [77, 83, 101, 103, 142, 144, 310, 313, 338, 341, 349, 351, 357, 360, 395, 400, 413, 419], "ζ = 3/8*": [123, 125, 127, 129, 170, 172, 320, 323, 344, 347, 353, 361, 367, 370, 371, 373, 408, 414], "ζ = 1/2": [131, 134, 144, 147, 177, 178, 323, 327, 342, 345, 347, 348, 374, 375, 375, 378, 407, 412]}, "(ζ, ζ, 0)": {"ζ = 0": [0, 0, 0, 18, 18, 39, 296, 296, 297, 297, 355, 356, 357, 357, 421, 427, 438, 444], "ζ = 1/6": [93, 95, 119, 120, 149, 152, 318, 320, 345, 347, 351, 351, 359, 359, 384, 389, 410, 416], "ζ = 1/4*": [138, 139, 145, 147, 172, 172, 338, 339, 346, 353, 354, 355, 364, 365, 366, 367, 400, 404], "ζ = 1/3": [144, 144, 150, 154, 186, 186, 336, 336, 354, 357, 358, 360, 362, 362, 365, 365, 396, 396], "ζ = 1/2": [131, 134, 144, 147, 177, 178, 323, 327, 342, 345, 347, 348, 374, 375, 375, 378, 407, 412]}, "(0, 0, ζ)": {"ζ = 0": [0, 0, 0, 18, 18, 39, 296, 296, 297, 297, 355, 356, 357, 357, 421, 427, 438, 444], "ζ = 1/8*": [4, 4, 8, 18, 18, 38, 296, 296, 297, 297, 355, 355, 357, 357, 421, 427, 439, 444], "ζ = 1/4*": [7, 7, 15, 17, 17, 36, 296, 296, 297, 297, 356, 356, 357, 357, 422, 426, 440, 443], "ζ = 3/8*": [10, 10, 15, 15, 21, 32, 296, 296, 297, 297, 356, 356, 356, 356, 423, 425, 441, 442], "ζ = 1/2": [13, 13, 13, 13, 27, 27, 297, 297, 297, 297, 356, 356, 356, 356, 424, 424, 442, 442]}}, "density_of_states": {"bin_width_cm-1": 25, "percent_of_modes": [0, 2, 2, 3, 5, 13, 5, 3, 0, 0, 0, 1, 7, 15, 28, 4, 11, 1]}, "mean_frequency_cm-1": 284, "mean_frequency_by_element_cm-1": {"W": 176, "S": 338}, "debye_temperature_of_the_mean_frequency_K": 545, "widest_gap_cm-1": 110, "branch_groups": [{"branches": 6, "range_cm-1": [0, 186], "kinetic_energy_percent": {"W": 81, "S": 19}}, {"branches": 12, "range_cm-1": [296, 444], "kinetic_energy_percent": {"S": 90}}], "zero_point_energy_meV_per_atom": 52.9, "vibrational_free_energy_meV_per_atom": {"50 K": 53, "100 K": 51, "200 K": 40, "298 K": 21, "600 K": -76, "1000 K": -262}, "vibrational_entropy_J_per_K_mol_atoms": {"50 K": 1.6, "100 K": 5.5, "200 K": 14.7, "298 K": 22.4, "600 K": 38.3, "1000 K": 50.7}, "isochoric_heat_capacity_J_per_K_mol_atoms": {"50 K": 3.3, "100 K": 8.8, "200 K": 17.4, "298 K": 21.0, "600 K": 23.9, "1000 K": 24.5}, "isochoric_specific_heat_at_298_K_J_per_g_K": 0.254, "mean_on_site_force_constant_N_per_m": {"W": 446, "S": 228}, "rms_displacement_along_one_axis_at_298_K_Å": {"W": 0.065, "S": 0.075}, "rms_displacement_along_one_axis_at_0_K_Å": {"W": 0.027, "S": 0.043}, "rms_displacement_by_axis_at_298_K_Å": {"W": {"c": 0.08, "perpendicular to c": 0.056}, "S": {"c": 0.084, "perpendicular to c": 0.07}}}, "measured": ["Measured on WS2 (2M (monoclinic, 1T' layers), C2/m): Debye temperature 206.7 K (powder, calorimetric, heat capacity).", "Measured: heat capacity 21.2 J/(K·mol of atoms) (C7, 298.15 K).", "Measured: heat capacity 63.5 J/(mol K) (C7, 298.15 K).", "Measured: heat capacity 63.5 J/(mol K) (298 K).", "Measured: highest zone-centre phonon 438.3 cm⁻¹ (powder, 300 K, infrared reflectance).", "Measured: standard entropy 68 J/(mol K) (hexagonal).", "Measured: standard entropy 67.8 J/(mol K) (tungstenite, 298.15 K)."], "ground_state": {"method": "r²SCAN+rVV10", "program": "dft", "energy_above_hull_meV_per_atom": 6, "magnetic_order": "none"}, "notes_on_the_results": {"notes": ["The optical frequencies at Γ are without the shift of the longitudinal modes, which takes none above the highest.", "The zone's boundary is listed only where a wave doubles the cell. The softest mode there has 74% of its kinetic energy on W and 26% on S, and moves the atoms mostly perpendicular to c.", "The displacements are rough, since they rest on long waves that slide layers, chains or molecules past one another.", "The remaining notes are on the crystal's structure and ground state.", "The crystal lies 6 meV per atom above another structure of this formula, a measured one (COD 9012191) in space group P6_3/mmc too but with its atoms arranged differently."]}, "run_times": {"this_property": ["r²SCAN+rVV10 single point (6 atoms, 432 k-points): 7 s on 4 vCPUs (AMD EPYC).", "r²SCAN+rVV10 single point, 21 runs: from 8 s (6 atoms, 432 k-points) to 58 s (36 atoms, 72 k-points) on 16 vCPUs (AMD EPYC), summing to 9.1 min.", "r²SCAN DFPT permittivity and Born charges with their ground state (6 atoms, 243 k-points, further k-points of its own for the field's response): 26 s on 4 vCPUs (AMD EPYC).", "phonopy, phonon spectrum and thermal properties from given force constants (6 atoms): 2 s on 4 vCPUs (AMD EPYC).", "phonopy, phonon density of states from given force constants (6 atoms): 2 s on 4 vCPUs (AMD EPYC).", "phonopy, phonon dispersion from given force constants (6 atoms): 2 s on 4 vCPUs (AMD EPYC).", "Together these used 2.5 vCPU-hours."]}}